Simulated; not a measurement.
{"formula": "Ti3MoMn4", "space_group": "P4/mmm", "property": "relaxed structure and formation energy", "method": {"name": "r²SCAN", "program": "dft", "known_error": "On magnetic metals in our tests, it missed measured formation enthalpies by 0.08 eV per atom and volumes by 2% on average. Its competing phases and elements may have used any of our builds. Put on one zero, their energies agreed within 0.13 meV per atom in nine of ten, but about one magnetic run in fifty ended in another state."}, "notes": ["A learned potential took the relaxation's first steps, and DFT finished it. No distortion of lower symmetry was looked for, except any that an order of spins or orbitals brings, so the crystal may be unstable against one.", "In our tests the cohesive energies of 22 transition metals missed by 0.4 eV per atom on average, and a compound carries its elements' errors in proportion.", "The states at the Fermi level are averaged over about 0.1 eV.", "A label such as Ti1 counts that element's sites, in the structure's order.", "The formation energy is relative to ω-Ti (lower in r²SCAN than its usual form), bcc Mo and antiferromagnetic δ-Mn (lower in r²SCAN than its usual form).", "Our list of phases has no other structure of this formula, so none was compared.", "r²SCAN can give a metal moments that are too large, or that the real one lacks, and can choose the wrong order."], "values": {"formation_energy_eV_per_atom": -0.063, "energy_above_hull_meV_per_atom": 71, "cohesive_energy_eV_per_atom": 4.14, "band_gap_eV": 0.0, "states_at_fermi_level_per_eV_per_atom": 0.49, "unenhanced_sommerfeld_coefficient_mJ_per_K2_per_mol_of_atoms": 1.15, "density_g_per_cm3": 7.17, "volume_Å3_per_atom": 13.3, "magnetic_order": "antiferromagnetic", "kind_of_order_is_decided_in_this_method": true, "net_moment_μB_per_formula_unit": 0.0, "dimensions_of_bonding": 3, "is_polar": false, "nearest_neighbours_Å": {"Mo–Mn": 2.55, "Ti–Mn": 2.59}, "neighbours": {"Ti1": "8 Mn at 2.59 Å and 6 Ti (4 at 2.98 and 2 at 3.04 Å)", "Ti2": "8 Mn (4 at 2.59 and 4 at 2.60 Å), 1 Mo at 2.96 Å and 5 Ti (4 at 2.98 and 1 at 3.04 Å)", "Mo": "8 Mn at 2.55 Å, 2 Ti at 2.96 Å and 4 Mo at 2.98 Å", "Mn1": "8 Ti (4 at 2.59 and 4 at 2.60 Å) and 6 Mn (4 at 2.98, 1 at 3.01 and 1 at 3.05 Å)", "Mn2": "4 Mo at 2.55 Å, 4 Ti at 2.59 Å and 6 Mn (1 at 2.89, 4 at 2.98 and 1 at 3.05 Å)"}, "lowest_mixture_of_other_formulas": [{"formula": "TiMn2", "space_group": "P6_3/mmc", "share_of_atoms": 0.562, "formation_energy_eV_per_atom": -0.134, "structure_is_from": "the Materials Project"}, {"formula": "TiMn", "space_group": "Pm-3m", "share_of_atoms": 0.25, "formation_energy_eV_per_atom": -0.124, "structure_is_by_analogy": true}, {"formula": "TiMo2", "space_group": "I4/mmm", "share_of_atoms": 0.188, "formation_energy_eV_per_atom": -0.147, "structure_is_from": "OQMD"}], "energy_above_that_mixture_meV_per_atom": 71}, "structure": {"cell": {"a": 2.978, "c": 11.999}, "sites": [["Ti", "1a", 0, 0, 0], ["Ti", "2g", 0, 0, 0.2531], ["Mo", "1b", 0, 0, 0.5], ["Mn", "2h", 0.5, 0.5, 0.1255], ["Mn", "2h", 0.5, 0.5, 0.3794]], "relaxed_in": "r²SCAN", "before_relaxation": {"source": "a calculated one from the Alexandria database", "space_group": "P4/mmm", "cell": {"a": 2.982, "c": 11.938}, "sites": [["Ti", "1a", 0, 0, 0], ["Ti", "2g", 0, 0, 0.2484], ["Mo", "1b", 0, 0, 0.5], ["Mn", "2h", 0.5, 0.5, 0.1256], ["Mn", "2h", 0.5, 0.5, 0.3776]]}}, "notes_on_the_results": {"notes": ["The hull is built from a list of measured and predicted phases of these elements, in the same method. Most of those were relaxed by a learned potential and then loosely by DFT, which in a few left the potential's cell as it was. Where a further search of such a phase's structure and magnetic order ended lower and lowers the hull, that result counts."]}, "run_times": {"relaxation_and_ground_state": ["The learned potential PET-OMat, first guess at the structure, which DFT may not use (8 atoms): 15 s on 4 vCPUs (AMD EPYC).", "r²SCAN single point, 5 runs (spin-polarised): from 70 s (8 atoms, 392 k-points, light settings) to 3.2 min (16 atoms, 200 k-points, light settings) on 4 vCPUs (AMD EPYC), summing to 13 min.", "r²SCAN single point, 6 runs (16 atoms, 200 k-points, spin-polarised, light settings): 33 to 48 s each on 16 vCPUs (AMD EPYC), summing to 3.8 min.", "r²SCAN relaxation, 8 runs: from 9 s (8 atoms, 864 k-points, 4 steps) to 63 s (16 atoms, 200 k-points, spin-polarised, 8 steps) on 16 vCPUs (AMD EPYC), summing to 5.0 min.", "r²SCAN relaxation (8 atoms, 392 k-points, 7 steps): 20 s on 4 vCPUs (AMD EPYC).", "r²SCAN single point, 23 runs: from 11 s (8 atoms, 400 k-points, light settings) to 2.1 min (16 atoms, 196 k-points, spin-polarised, light settings) on 4 vCPUs (AMD EPYC), summing to 12 min.", "r²SCAN single point, 10 runs (spin-polarised): from 10 s (8 atoms, 1,152 k-points) to 37 s (16 atoms, 520 k-points) on 16 vCPUs (AMD EPYC), summing to 4.5 min.", "r²SCAN single point with band energies (16 atoms, 576 k-points, bands at 126 k-points, spin-polarised): 42 s on 16 vCPUs (AMD EPYC).", "Together these used 5.4 vCPU-hours."]}}